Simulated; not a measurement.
{"series": "Crystals of M(thd)2 (thd is CC(C)(C)C(=O)C=C([O-])C(C)(C)C)", "what_changes": "the metal M, or the crystal's form", "about": "These values are gathered from the members' own records, and the series may have further members that aren't given here. A pair of members is compared in the methods that have both. The methods disagree on it if two put it in opposite orders, each by more than any stated margin, and it's otherwise too close to tell if one is within that margin. Signs are counted likewise. A percentage is null where the mean size is within the margin. Agreement between methods doesn't show that they're right.", "quantities": [{"quantity": "the static energy of sublimation, in kJ/mol", "methods_and_checks": ["Plane-wave PAW DFT in VASP 6.6.1, at 520 eV, without spin–orbit coupling. rev-vdW-DF2 relaxed the crystal, with its cell and in its starting symmetry unless a mode at Γ proved clearly unstable, and the free molecule. r²SCAN-D4, r²SCAN+rVV10 and, in all but the dearest crystals, PBE0-D4 are single points on those structures. The compound is taken to stay this crystal and to evaporate whole: melting, other crystal forms, the loss of a ligand and decomposition weren't calculated, so a value doesn't show that it can be sublimed. In a check against measurements, rev-vdW-DF2 met our marks for enthalpies and temperatures, but missed our mark for changes between like compounds. They're mostly halides, carbonyls, cyclopentadienyls and β-diketonates, with no amide or alkoxide. Some vibrations, single points and gases' shapes were redone after its first scores. On 69 measured crystals the enthalpy's mean error was 13% in rev-vdW-DF2, 13% in r²SCAN-D4, 19% in r²SCAN+rVV10 and 11% in PBE0-D4, with biases of +8%, +3%, +17% and +3%. Part of that is the measurements', as two of one compound differ by 13% on average, in the 39 that have several. In rev-vdW-DF2 the change between 92 like pairs was off by 14 kJ/mol (81% of its mean size), with the right sign in 40 of the 53 changes of 10 kJ/mol or more. On 29, the kelvins at which a measured pressure is reached were off by 8%, 12%, 8% and 12%, in that order of methods, and the pressures by a mean 1.0, 1.6, 1.0 and 1.7 powers of ten. For the 16 metal-organics, hypothetical packings included, log10 of the calculated pressure over the measured one averaged +1.2, +1.9, +0.1 and +2.4, and 9 M(acac)3's entropies of sublimation were 12 to 20% too high, which r²SCAN+rVV10's high enthalpies offset. Hypothetical packings were off by 24% in 25 enthalpies and 15% in 6 temperatures, in rev-vdW-DF2. The worst temperature, ZrBr4's, was off by -44%."], "members": [{"member": "Co(thd)2 in I4_1/a, COD 4313910", "note": "Free Co(thd)2 has 1 mode under 15 cm⁻¹ in size. Unless it's only a group's turning, such a mode swings too far in the harmonic model, and each may overstate the pressure two to four times.", "rev-vdW-DF2": 142.5, "r²SCAN-D4": 123.9, "r²SCAN+rVV10": 145.1, "PBE0-D4": 116.8}, {"member": "Cu(thd)2 in P2_1/c, COD 2004752", "note": "Free Cu(thd)2 has 2 modes under 15 cm⁻¹ in size. Unless it's only a group's turning, such a mode swings too far in the harmonic model, and each may overstate the pressure two to four times.", "rev-vdW-DF2": 148.9, "r²SCAN-D4": 135.2, "r²SCAN+rVV10": 154.8, "PBE0-D4": 127.7}], "agreement": {"margin": 2.0, "all methods": {"on_each_member's_sign": {"agree": 2, "disagree": 0}, "on_each_pair's_order": {"agree": 1, "disagree": 0}}, "r²SCAN-D4 against rev-vdW-DF2": {"on_each_member's_sign": {"agree": 2, "disagree": 0}, "on_each_pair's_order": {"agree": 1, "disagree": 0}, "mean_difference": -16.2, "mean_absolute_difference_as_percent_of_the_mean_size": 11.1, "mean_absolute_difference_in_changes_between_members_as_percent_of_their_mean_size": 76.6}, "r²SCAN+rVV10 against rev-vdW-DF2": {"on_each_member's_sign": {"agree": 2, "disagree": 0}, "on_each_pair's_order": {"agree": 1, "disagree": 0}, "mean_difference": 4.25, "mean_absolute_difference_as_percent_of_the_mean_size": 2.9, "mean_absolute_difference_in_changes_between_members_as_percent_of_their_mean_size": 51.6}, "PBE0-D4 against rev-vdW-DF2": {"on_each_member's_sign": {"agree": 2, "disagree": 0}, "on_each_pair's_order": {"agree": 1, "disagree": 0}, "mean_difference": -23.5, "mean_absolute_difference_as_percent_of_the_mean_size": 16.1, "mean_absolute_difference_in_changes_between_members_as_percent_of_their_mean_size": 70.3}}}, {"quantity": "the temperature at which the crystal's vapour pressure is 133 Pa, in K", "methods_and_checks": ["Plane-wave PAW DFT in VASP 6.6.1, at 520 eV, without spin–orbit coupling. rev-vdW-DF2 relaxed the crystal, with its cell and in its starting symmetry unless a mode at Γ proved clearly unstable, and the free molecule. r²SCAN-D4, r²SCAN+rVV10 and, in all but the dearest crystals, PBE0-D4 are single points on those structures. The compound is taken to stay this crystal and to evaporate whole: melting, other crystal forms, the loss of a ligand and decomposition weren't calculated, so a value doesn't show that it can be sublimed. Every method shares rev-vdW-DF2's harmonic vibrations. The crystal has no thermal expansion or disorder, which overstates the entropy of sublimation and the pressure. The gas is ideal, with one conformer and any mirror image. Above its melting point the real pressure is the liquid's, which is lower. In a check against measurements, rev-vdW-DF2 met our marks for enthalpies and temperatures, but missed our mark for changes between like compounds. They're mostly halides, carbonyls, cyclopentadienyls and β-diketonates, with no amide or alkoxide. Some vibrations, single points and gases' shapes were redone after its first scores. On 69 measured crystals the enthalpy's mean error was 13% in rev-vdW-DF2, 13% in r²SCAN-D4, 19% in r²SCAN+rVV10 and 11% in PBE0-D4, with biases of +8%, +3%, +17% and +3%. Part of that is the measurements', as two of one compound differ by 13% on average, in the 39 that have several. In rev-vdW-DF2 the change between 92 like pairs was off by 14 kJ/mol (81% of its mean size), with the right sign in 40 of the 53 changes of 10 kJ/mol or more. On 29, the kelvins at which a measured pressure is reached were off by 8%, 12%, 8% and 12%, in that order of methods, and the pressures by a mean 1.0, 1.6, 1.0 and 1.7 powers of ten. For the 16 metal-organics, hypothetical packings included, log10 of the calculated pressure over the measured one averaged +1.2, +1.9, +0.1 and +2.4, and 9 M(acac)3's entropies of sublimation were 12 to 20% too high, which r²SCAN+rVV10's high enthalpies offset. Hypothetical packings were off by 24% in 25 enthalpies and 15% in 6 temperatures, in rev-vdW-DF2. The worst temperature, ZrBr4's, was off by -44%."], "members": [{"member": "Co(thd)2 in I4_1/a, COD 4313910", "note": "Free Co(thd)2 has 1 mode under 15 cm⁻¹ in size. Unless it's only a group's turning, such a mode swings too far in the harmonic model, and each may overstate the pressure two to four times.", "rev-vdW-DF2": 463.0, "r²SCAN-D4": 400.0, "r²SCAN+rVV10": 472.0, "PBE0-D4": 377.0}, {"member": "Cu(thd)2 in P2_1/c, COD 2004752", "note": "Free Cu(thd)2 has 2 modes under 15 cm⁻¹ in size. Unless it's only a group's turning, such a mode swings too far in the harmonic model, and each may overstate the pressure two to four times.", "rev-vdW-DF2": 450.0, "r²SCAN-D4": 407.0, "r²SCAN+rVV10": 469.0, "PBE0-D4": 384.0}], "agreement": {"margin": 5.0, "all methods": {"on_each_member's_sign": {"agree": 2, "disagree": 0}, "on_each_pair's_order": {"agree": 0, "disagree": 1}}, "r²SCAN-D4 against rev-vdW-DF2": {"on_each_member's_sign": {"agree": 2, "disagree": 0}, "on_each_pair's_order": {"agree": 0, "disagree": 1}, "mean_difference": -53.0, "mean_absolute_difference_as_percent_of_the_mean_size": 11.6, "mean_absolute_difference_in_changes_between_members_as_percent_of_their_mean_size": 153.8}, "r²SCAN+rVV10 against rev-vdW-DF2": {"on_each_member's_sign": {"agree": 2, "disagree": 0}, "on_each_pair's_order": {"agree": 0, "disagree": 0, "too_close_to_tell": 1}, "mean_difference": 14.0, "mean_absolute_difference_as_percent_of_the_mean_size": 3.1, "mean_absolute_difference_in_changes_between_members_as_percent_of_their_mean_size": 76.9}, "PBE0-D4 against rev-vdW-DF2": {"on_each_member's_sign": {"agree": 2, "disagree": 0}, "on_each_pair's_order": {"agree": 0, "disagree": 1}, "mean_difference": -76.0, "mean_absolute_difference_as_percent_of_the_mean_size": 16.6, "mean_absolute_difference_in_changes_between_members_as_percent_of_their_mean_size": 153.8}}}]}